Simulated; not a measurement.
{"series": "dissociative adsorption, as the crystal changes (reaction: PH₃(g) → PH₂* + H*; face: (001)-2×1; cover of the other sites: none; strain: that of growth on Ge; at the two atoms of one dimer (bare Ge and bare Ge))", "what_changes": "the crystal", "about": "These values are gathered from the members' own records, and the series may have further members that aren't given here. A pair of members is compared in the methods that have both. The methods disagree on it if two put it in opposite orders, each by more than any stated margin, and it's otherwise too close to tell if one is within that margin. Signs are counted likewise. A percentage is null where the mean size is within the margin. Agreement between methods doesn't show that they're right.", "quantities": [{"quantity": "the barrier from the lowest earlier minimum on the surface to the saddle, in eV", "methods_and_checks": ["Plane-wave PAW DFT on slabs in the DFT code, with no zero-point terms. A learned potential proposed the structures, r²SCAN+rVV10 converged them, and any other method is a single point on those. This sort of step missed our check against measurements. Against 3 measured activation energies of hydrides' and HCl's sticking on Si(001) and Ge(001), with zero-point terms added and the lowest of our mechanisms for each, r²SCAN+rVV10 was off by 0.33 eV on average (98% of their mean size), and too low in each. On the same structures the error was 0.26 eV (77%) in HSE06-D3(BJ), 0.21 eV (62%) in rev-vdW-DF2, 0.19 eV (57%) in RPBE. An apparent activation energy of sticking is only a rough measure of the saddle's energy from the gas. RPBE has no dispersion term, so can put a state that dispersion binds, as it does a large adsorbed molecule, far too high. The methods' agreement is therefore also counted without it."], "members": [{"member": "Ge", "r²SCAN+rVV10": 0.85, "HSE06-D3(BJ)": 0.97, "rev-vdW-DF2": 0.88, "RPBE": 0.87}, {"member": "Ge₀.₈₇₅Sn₀.₁₂₅", "r²SCAN+rVV10": 0.87, "HSE06-D3(BJ)": 0.99, "rev-vdW-DF2": 0.9, "RPBE": 0.9}], "agreement": {"margin": 0.03, "all methods but RPBE": {"on_each_member's_sign": {"agree": 2, "disagree": 0}, "on_each_pair's_order": {"agree": 0, "disagree": 0, "too_close_to_tell": 1}}, "all methods": {"on_each_member's_sign": {"agree": 2, "disagree": 0}, "on_each_pair's_order": {"agree": 0, "disagree": 0, "too_close_to_tell": 1}}, "HSE06-D3(BJ) against r²SCAN+rVV10": {"on_each_member's_sign": {"agree": 2, "disagree": 0}, "on_each_pair's_order": {"agree": 0, "disagree": 0, "too_close_to_tell": 1}, "mean_difference": 0.12, "mean_absolute_difference_as_percent_of_the_mean_size": 14.0, "mean_absolute_difference_in_changes_between_members_as_percent_of_their_mean_size": null}, "rev-vdW-DF2 against r²SCAN+rVV10": {"on_each_member's_sign": {"agree": 2, "disagree": 0}, "on_each_pair's_order": {"agree": 0, "disagree": 0, "too_close_to_tell": 1}, "mean_difference": 0.03, "mean_absolute_difference_as_percent_of_the_mean_size": 3.5, "mean_absolute_difference_in_changes_between_members_as_percent_of_their_mean_size": null}, "RPBE against r²SCAN+rVV10": {"on_each_member's_sign": {"agree": 2, "disagree": 0}, "on_each_pair's_order": {"agree": 0, "disagree": 0, "too_close_to_tell": 1}, "mean_difference": 0.025, "mean_absolute_difference_as_percent_of_the_mean_size": 2.9, "mean_absolute_difference_in_changes_between_members_as_percent_of_their_mean_size": null}}}, {"quantity": "the largest rise on the whole way from the reactants to the products, any desorption included, in eV", "methods_and_checks": ["Plane-wave PAW DFT on slabs in the DFT code, with no zero-point terms. A learned potential proposed the structures, r²SCAN+rVV10 converged them, and any other method is a single point on those. This sort of step missed our check against measurements. Against 3 measured activation energies of hydrides' and HCl's sticking on Si(001) and Ge(001), with zero-point terms added and the lowest of our mechanisms for each, r²SCAN+rVV10 was off by 0.33 eV on average (98% of their mean size), and too low in each. On the same structures the error was 0.26 eV (77%) in HSE06-D3(BJ), 0.21 eV (62%) in rev-vdW-DF2, 0.19 eV (57%) in RPBE. An apparent activation energy of sticking is only a rough measure of the saddle's energy from the gas. RPBE has no dispersion term, so can put a state that dispersion binds, as it does a large adsorbed molecule, far too high. The methods' agreement is therefore also counted without it."], "members": [{"member": "Ge", "r²SCAN+rVV10": 0.85, "HSE06-D3(BJ)": 0.97, "rev-vdW-DF2": 0.88, "RPBE": 0.87}, {"member": "Ge₀.₈₇₅Sn₀.₁₂₅", "r²SCAN+rVV10": 0.87, "HSE06-D3(BJ)": 0.99, "rev-vdW-DF2": 0.9, "RPBE": 0.9}], "agreement": {"margin": 0.03, "all methods but RPBE": {"on_each_member's_sign": {"agree": 2, "disagree": 0}, "on_each_pair's_order": {"agree": 0, "disagree": 0, "too_close_to_tell": 1}}, "all methods": {"on_each_member's_sign": {"agree": 2, "disagree": 0}, "on_each_pair's_order": {"agree": 0, "disagree": 0, "too_close_to_tell": 1}}, "HSE06-D3(BJ) against r²SCAN+rVV10": {"on_each_member's_sign": {"agree": 2, "disagree": 0}, "on_each_pair's_order": {"agree": 0, "disagree": 0, "too_close_to_tell": 1}, "mean_difference": 0.12, "mean_absolute_difference_as_percent_of_the_mean_size": 14.0, "mean_absolute_difference_in_changes_between_members_as_percent_of_their_mean_size": null}, "rev-vdW-DF2 against r²SCAN+rVV10": {"on_each_member's_sign": {"agree": 2, "disagree": 0}, "on_each_pair's_order": {"agree": 0, "disagree": 0, "too_close_to_tell": 1}, "mean_difference": 0.03, "mean_absolute_difference_as_percent_of_the_mean_size": 3.5, "mean_absolute_difference_in_changes_between_members_as_percent_of_their_mean_size": null}, "RPBE against r²SCAN+rVV10": {"on_each_member's_sign": {"agree": 2, "disagree": 0}, "on_each_pair's_order": {"agree": 0, "disagree": 0, "too_close_to_tell": 1}, "mean_difference": 0.025, "mean_absolute_difference_as_percent_of_the_mean_size": 2.9, "mean_absolute_difference_in_changes_between_members_as_percent_of_their_mean_size": null}}}, {"quantity": "the saddle's energy from the gas, in eV", "methods_and_checks": ["Plane-wave PAW DFT on slabs in the DFT code, with no zero-point terms. A learned potential proposed the structures, r²SCAN+rVV10 converged them, and any other method is a single point on those. This sort of step missed our check against measurements. Against 3 measured activation energies of hydrides' and HCl's sticking on Si(001) and Ge(001), with zero-point terms added and the lowest of our mechanisms for each, r²SCAN+rVV10 was off by 0.33 eV on average (98% of their mean size), and too low in each. On the same structures the error was 0.26 eV (77%) in HSE06-D3(BJ), 0.21 eV (62%) in rev-vdW-DF2, 0.19 eV (57%) in RPBE. An apparent activation energy of sticking is only a rough measure of the saddle's energy from the gas. RPBE has no dispersion term, so can put a state that dispersion binds, as it does a large adsorbed molecule, far too high. The methods' agreement is therefore also counted without it."], "members": [{"member": "Ge", "r²SCAN+rVV10": -0.19, "HSE06-D3(BJ)": -0.16, "rev-vdW-DF2": 0.06, "RPBE": 0.47}, {"member": "Ge₀.₈₇₅Sn₀.₁₂₅", "r²SCAN+rVV10": -0.15, "HSE06-D3(BJ)": -0.12, "rev-vdW-DF2": 0.1, "RPBE": 0.51}], "agreement": {"margin": 0.03, "all methods but RPBE": {"on_each_member's_sign": {"agree": 0, "disagree": 2}, "on_each_pair's_order": {"agree": 1, "disagree": 0}}, "all methods": {"on_each_member's_sign": {"agree": 0, "disagree": 2}, "on_each_pair's_order": {"agree": 1, "disagree": 0}}, "HSE06-D3(BJ) against r²SCAN+rVV10": {"on_each_member's_sign": {"agree": 2, "disagree": 0}, "on_each_pair's_order": {"agree": 1, "disagree": 0}, "mean_difference": 0.03, "mean_absolute_difference_as_percent_of_the_mean_size": 17.6, "mean_absolute_difference_in_changes_between_members_as_percent_of_their_mean_size": 0.0}, "rev-vdW-DF2 against r²SCAN+rVV10": {"on_each_member's_sign": {"agree": 0, "disagree": 2}, "on_each_pair's_order": {"agree": 1, "disagree": 0}, "mean_difference": 0.25, "mean_absolute_difference_as_percent_of_the_mean_size": 147.1, "mean_absolute_difference_in_changes_between_members_as_percent_of_their_mean_size": 0.0}, "RPBE against r²SCAN+rVV10": {"on_each_member's_sign": {"agree": 0, "disagree": 2}, "on_each_pair's_order": {"agree": 1, "disagree": 0}, "mean_difference": 0.66, "mean_absolute_difference_as_percent_of_the_mean_size": 388.2, "mean_absolute_difference_in_changes_between_members_as_percent_of_their_mean_size": 0.0}}}, {"quantity": "the adsorption energy, in eV", "methods_and_checks": ["Plane-wave PAW DFT on slabs in the DFT code, with no zero-point terms. A learned potential proposed the structures, r²SCAN+rVV10 converged them, and any other method is a single point on those. This sort of step missed our check against measurements. Against 3 measured activation energies of hydrides' and HCl's sticking on Si(001) and Ge(001), with zero-point terms added and the lowest of our mechanisms for each, r²SCAN+rVV10 was off by 0.33 eV on average (98% of their mean size), and too low in each. On the same structures the error was 0.26 eV (77%) in HSE06-D3(BJ), 0.21 eV (62%) in rev-vdW-DF2, 0.19 eV (57%) in RPBE. An apparent activation energy of sticking is only a rough measure of the saddle's energy from the gas. RPBE has no dispersion term, so can put a state that dispersion binds, as it does a large adsorbed molecule, far too high. The methods' agreement is therefore also counted without it."], "members": [{"member": "Ge", "r²SCAN+rVV10": -1.04, "HSE06-D3(BJ)": -1.13, "rev-vdW-DF2": -0.83, "RPBE": -0.4}, {"member": "Ge₀.₈₇₅Sn₀.₁₂₅", "r²SCAN+rVV10": -1.03, "HSE06-D3(BJ)": -1.11, "rev-vdW-DF2": -0.8, "RPBE": -0.39}], "agreement": {"margin": 0.03, "all methods but RPBE": {"on_each_member's_sign": {"agree": 2, "disagree": 0}, "on_each_pair's_order": {"agree": 0, "disagree": 0, "too_close_to_tell": 1}}, "all methods": {"on_each_member's_sign": {"agree": 2, "disagree": 0}, "on_each_pair's_order": {"agree": 0, "disagree": 0, "too_close_to_tell": 1}}, "HSE06-D3(BJ) against r²SCAN+rVV10": {"on_each_member's_sign": {"agree": 2, "disagree": 0}, "on_each_pair's_order": {"agree": 0, "disagree": 0, "too_close_to_tell": 1}, "mean_difference": -0.085, "mean_absolute_difference_as_percent_of_the_mean_size": 8.2, "mean_absolute_difference_in_changes_between_members_as_percent_of_their_mean_size": null}, "rev-vdW-DF2 against r²SCAN+rVV10": {"on_each_member's_sign": {"agree": 2, "disagree": 0}, "on_each_pair's_order": {"agree": 0, "disagree": 0, "too_close_to_tell": 1}, "mean_difference": 0.22, "mean_absolute_difference_as_percent_of_the_mean_size": 21.3, "mean_absolute_difference_in_changes_between_members_as_percent_of_their_mean_size": null}, "RPBE against r²SCAN+rVV10": {"on_each_member's_sign": {"agree": 2, "disagree": 0}, "on_each_pair's_order": {"agree": 0, "disagree": 0, "too_close_to_tell": 1}, "mean_difference": 0.64, "mean_absolute_difference_as_percent_of_the_mean_size": 61.8, "mean_absolute_difference_in_changes_between_members_as_percent_of_their_mean_size": null}}}, {"quantity": "the reaction energy, in eV", "methods_and_checks": ["Plane-wave PAW DFT on slabs in the DFT code, with no zero-point terms. A learned potential proposed the structures, r²SCAN+rVV10 converged them, and any other method is a single point on those. This sort of step missed our check against measurements. Against 3 measured activation energies of hydrides' and HCl's sticking on Si(001) and Ge(001), with zero-point terms added and the lowest of our mechanisms for each, r²SCAN+rVV10 was off by 0.33 eV on average (98% of their mean size), and too low in each. On the same structures the error was 0.26 eV (77%) in HSE06-D3(BJ), 0.21 eV (62%) in rev-vdW-DF2, 0.19 eV (57%) in RPBE. An apparent activation energy of sticking is only a rough measure of the saddle's energy from the gas. RPBE has no dispersion term, so can put a state that dispersion binds, as it does a large adsorbed molecule, far too high. The methods' agreement is therefore also counted without it."], "members": [{"member": "Ge", "r²SCAN+rVV10": -1.57, "HSE06-D3(BJ)": -1.61, "rev-vdW-DF2": -1.2, "RPBE": -0.84}, {"member": "Ge₀.₈₇₅Sn₀.₁₂₅", "r²SCAN+rVV10": -1.53, "HSE06-D3(BJ)": -1.56, "rev-vdW-DF2": -1.15, "RPBE": -0.81}], "agreement": {"margin": 0.03, "all methods but RPBE": {"on_each_member's_sign": {"agree": 2, "disagree": 0}, "on_each_pair's_order": {"agree": 1, "disagree": 0}}, "all methods": {"on_each_member's_sign": {"agree": 2, "disagree": 0}, "on_each_pair's_order": {"agree": 0, "disagree": 0, "too_close_to_tell": 1}}, "HSE06-D3(BJ) against r²SCAN+rVV10": {"on_each_member's_sign": {"agree": 2, "disagree": 0}, "on_each_pair's_order": {"agree": 1, "disagree": 0}, "mean_difference": -0.035, "mean_absolute_difference_as_percent_of_the_mean_size": 2.3, "mean_absolute_difference_in_changes_between_members_as_percent_of_their_mean_size": 25.0}, "rev-vdW-DF2 against r²SCAN+rVV10": {"on_each_member's_sign": {"agree": 2, "disagree": 0}, "on_each_pair's_order": {"agree": 1, "disagree": 0}, "mean_difference": 0.375, "mean_absolute_difference_as_percent_of_the_mean_size": 24.2, "mean_absolute_difference_in_changes_between_members_as_percent_of_their_mean_size": 25.0}, "RPBE against r²SCAN+rVV10": {"on_each_member's_sign": {"agree": 2, "disagree": 0}, "on_each_pair's_order": {"agree": 0, "disagree": 0, "too_close_to_tell": 1}, "mean_difference": 0.725, "mean_absolute_difference_as_percent_of_the_mean_size": 46.8, "mean_absolute_difference_in_changes_between_members_as_percent_of_their_mean_size": 25.0}}}]}